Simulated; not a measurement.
{"formula": "CrPSeS3", "space_group": "C2/m", "property": "infrared spectrum", "method": {"name": "r²SCAN+rVV10, from the harmonic vibrations at Γ and the Born charges, with those charges from Berry phases, and with the electronic permittivity in PBEsol+U (U = 2.8 eV on Cr)", "program": "dft", "known_error": "In our tests of r²SCAN on 200 measured infrared and Raman lines of 41 crystals, half of the frequencies were within 1.6% and nine in ten within 7%, soft ones worst, but no intensity was compared with a measurement; none of those tests was on a magnet."}, "notes": ["By symmetry, the optical modes are 10Ag + 8Bg, seen in Raman spectra alone; and 6Au + 9Bu, seen in infrared spectra alone.", "Only a few kinds of bond are examined in naming a mode's motion, so it may also stretch others.", "The lines are at their harmonic, transverse frequencies. Stability away from Γ wasn't calculated. Intensities are areas, averaged over directions and for a mole of the formula as it's written. A relative one has the largest as 100, and is null where symmetry forbids the line. Brackets give the direction of the field that is absorbed. Only the main shares of the kinetic energy are given.", "The remaining notes are on the crystal's structure and ground state.", "Without a U, the gap in r²SCAN+rVV10 of a compound with moments on an open d shell can be several times too narrow.", "r²SCAN+rVV10 can choose the wrong magnetic order, or give one to a crystal that really has none."], "caution": "Some of these results are doubtful; see the notes after them.", "values": {"infrared_active_lines": 15, "strongest_line_cm-1": 480, "its_intensity_km_per_mol": 456, "total_intensity_km_per_mol": 1766, "highest_polar_longitudinal_frequency_cm-1": 615, "lines": [{"frequency_cm-1": 78, "symmetry": "Bg", "relative_intensity": null, "raman_active": true, "kinetic_energy": "S 74%"}, {"frequency_cm-1": 105, "symmetry": "Ag", "relative_intensity": null, "raman_active": true, "kinetic_energy": "S 67%, P 21%"}, {"frequency_cm-1": 106, "symmetry": "Bg", "relative_intensity": null, "raman_active": true, "kinetic_energy": "S 48%, P 20%, Se 18%"}, {"frequency_cm-1": 115, "symmetry": "Au (∥ b)", "relative_intensity": 0, "raman_active": false, "kinetic_energy": "S 84%"}, {"frequency_cm-1": 125, "symmetry": "Ag", "relative_intensity": null, "raman_active": true, "kinetic_energy": "Se 87%"}, {"frequency_cm-1": 147, "symmetry": "Bg", "relative_intensity": null, "raman_active": true, "kinetic_energy": "S 56%, Cr 39%"}, {"frequency_cm-1": 147, "symmetry": "Ag", "relative_intensity": null, "raman_active": true, "kinetic_energy": "Se 56%, S 15%"}, {"frequency_cm-1": 150, "symmetry": "Bu (⊥ b)", "relative_intensity": 1, "raman_active": false, "kinetic_energy": "Se 61%, S 30%"}, {"frequency_cm-1": 176, "symmetry": "Bu (⊥ b)", "relative_intensity": 5, "raman_active": false, "kinetic_energy": "S 63%, Cr 27%"}, {"frequency_cm-1": 180, "symmetry": "Bg", "relative_intensity": null, "raman_active": true, "kinetic_energy": "Se 59%, S 32%"}, {"frequency_cm-1": 199, "symmetry": "Bu (⊥ b)", "relative_intensity": 0, "raman_active": false, "kinetic_energy": "S 51%, Se 34%"}, {"frequency_cm-1": 199, "symmetry": "Au (∥ b)", "relative_intensity": 0, "raman_active": false, "kinetic_energy": "S 44%, Se 41%"}, {"frequency_cm-1": 203, "symmetry": "Ag", "relative_intensity": null, "raman_active": true, "kinetic_energy": "S 75%, P 17%"}, {"frequency_cm-1": 206, "symmetry": "Au (∥ b)", "relative_intensity": 7, "raman_active": false, "kinetic_energy": "S 48%, Cr 36%"}, {"frequency_cm-1": 222, "symmetry": "Bu (⊥ b)", "relative_intensity": 0, "raman_active": false, "kinetic_energy": "S 50%, Se 21%, Cr 15%"}, {"frequency_cm-1": 227, "symmetry": "Bg", "relative_intensity": null, "raman_active": true, "kinetic_energy": "Cr 60%, S 29%"}, {"frequency_cm-1": 240, "symmetry": "Ag", "relative_intensity": null, "raman_active": true, "kinetic_energy": "Cr 50%, S 24%, Se 23%"}, {"frequency_cm-1": 267, "symmetry": "Au (∥ b)", "relative_intensity": 4, "raman_active": false, "kinetic_energy": "S 70%, Cr 22%"}, {"frequency_cm-1": 280, "symmetry": "Bg", "relative_intensity": null, "raman_active": true, "kinetic_energy": "S 79%"}, {"frequency_cm-1": 285, "symmetry": "Ag", "relative_intensity": null, "raman_active": true, "kinetic_energy": "S 78%, Cr 16%"}, {"frequency_cm-1": 289, "symmetry": "Ag", "relative_intensity": null, "raman_active": true, "kinetic_energy": "S 87%"}, {"frequency_cm-1": 293, "symmetry": "Bu (⊥ b)", "relative_intensity": 31, "raman_active": false, "kinetic_energy": "Cr 50%, S 45%"}, {"frequency_cm-1": 297, "symmetry": "Au (∥ b)", "relative_intensity": 43, "raman_active": false, "kinetic_energy": "S 77%, Cr 20%"}, {"frequency_cm-1": 332, "symmetry": "Bg", "relative_intensity": null, "raman_active": true, "kinetic_energy": "Cr 54%, S 43%"}, {"frequency_cm-1": 342, "symmetry": "Bu (⊥ b)", "relative_intensity": 44, "raman_active": false, "kinetic_energy": "Cr 52%, S 46%"}, {"frequency_cm-1": 346, "symmetry": "Bu (⊥ b)", "relative_intensity": 52, "raman_active": false, "kinetic_energy": "S 46%, P 42%"}, {"frequency_cm-1": 351, "symmetry": "Ag", "relative_intensity": null, "raman_active": true, "kinetic_energy": "S 52%, P 34%"}, {"frequency_cm-1": 480, "symmetry": "Bu (⊥ b)", "relative_intensity": 100, "raman_active": false, "kinetic_energy": "S 51%, P 46%", "motion": "stretches P–S"}, {"frequency_cm-1": 485, "symmetry": "Ag", "relative_intensity": null, "raman_active": true, "kinetic_energy": "S 49%, P 47%", "motion": "stretches P–S"}, {"frequency_cm-1": 538, "symmetry": "Ag", "relative_intensity": null, "raman_active": true, "kinetic_energy": "P 53%, S 46%", "motion": "stretches P–S"}, {"frequency_cm-1": 544, "symmetry": "Bu (⊥ b)", "relative_intensity": 10, "raman_active": false, "kinetic_energy": "P 53%, S 45%", "motion": "stretches P–S"}, {"frequency_cm-1": 592, "symmetry": "Bg", "relative_intensity": null, "raman_active": true, "kinetic_energy": "P 60%, S 38%", "motion": "stretches P–S"}, {"frequency_cm-1": 599, "symmetry": "Au (∥ b)", "relative_intensity": 88, "raman_active": false, "kinetic_energy": "P 60%, S 39%", "motion": "stretches P–S"}]}, "structure": {"cell": {"a": 11.202, "b": 7.388, "c": 6.185, "beta": 90.9}, "sites": [["Cr", "4g", 0, 0.24, 0], ["P", "4i", 0.1979, 0, 0.837], ["Se", "4i", 0.3978, 0, 0.7947], ["S", "4i", 0.1262, 0, 0.1467], ["S", "8j", 0.1347, 0.2312, 0.7042]], "relaxed_in": "r²SCAN+rVV10", "starting_structure": "a calculated one from the Open Quantum Materials Database"}, "ground_state": {"method": "r²SCAN+rVV10", "program": "dft", "energy_above_hull_meV_per_atom": 0, "magnetic_order": "antiferromagnetic"}, "notes_on_the_results": {"notes": ["Those differ slightly, which adds to the error of any difference between the runs, and can by itself fail a check.", "HSE06 gave no electronic permittivity. The response to a field didn't converge with the k-points of our usual mesh, and no finer one was run. So PBEsol stood in for HSE06, with a U of 2.8 eV on Cr. In our tests PBEsol+U's value was 8 to 34% above HSE06's in seven magnets, and 81% in one with a narrow gap, so it doesn't compare well with another crystal's in HSE06.", "The second strongest line, at 599 cm⁻¹, is 88% as strong as the strongest, so a small error could make them change places.", "The Born charges, as means over directions and each element's atoms, are 1.87 for Cr, 2.75 for P, −1.19 for Se and −1.14 for S. A line's dipole needn't follow from the mean Born charges, since their principal values run from 0.78 to 2.79 for Cr, from 0.72 to 4.66 for P, from −2.39 to −0.05 for Se and from −2.10 to −0.26 for S."]}, "run_times": {"this_property": ["r²SCAN+rVV10 finite-difference Γ-point phonons with their ground state (24 atoms, 36 k-points, spin-polarised): 6.6 min on 16 vCPUs (AMD EPYC).", "r²SCAN+rVV10 single point with Berry-phase polarisation, 22 runs (24 atoms, 60 k-points, spin-polarised): 14 to 51 s each on 16 vCPUs, summing to 13 min.", "HSE06 single point (24 atoms, 12 k-points, spin-polarised): 31 s on 16 vCPUs (AMD EPYC).", "HSE06 DFPT permittivity and Born charges with their ground state (24 atoms, 12 k-points, spin-polarised): 44 min on 32 vCPUs (AMD EPYC).", "PBEsol+U single point (24 atoms, 16 k-points, spin-polarised): 17 s on 4 vCPUs (AMD EPYC).", "PBEsol+U single point (24 atoms, 72 k-points, spin-polarised): 15 s on 16 vCPUs (Intel Xeon).", "PBEsol+U single point with band energies, 2 runs (24 atoms, 72 k-points, spin-polarised): 38 s (bands at 22 k-points) and 44 s (bands at 75 k-points) on 16 vCPUs.", "PBEsol+U DFPT permittivity and Born charges with their ground state (24 atoms, 12 k-points, spin-polarised): 3.4 min on 16 vCPUs (AMD EPYC).", "PBEsol+U DFPT permittivity and Born charges with their ground state (24 atoms, 48 k-points, further k-points of its own for the field's response, spin-polarised): 1.8 min on 16 vCPUs (AMD EPYC).", "Together these used 31 vCPU-hours."]}}